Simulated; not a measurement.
{"formula": "Pd8ZnSb2", "space_group": "C2/m", "property": "relaxed structure and formation energy", "method": {"name": "r²SCAN", "program": "dft", "known_error": "On alloys and other crystals with few anions or none in our tests, it missed measured formation enthalpies by 0.05 eV per atom and volumes by 1.5% on average. Its competing phases and elements may have used any of our builds. Put on one zero, their energies agreed within 0.13 meV per atom in nine of ten, but about one magnetic run in fifty ended in another state."}, "notes": ["A learned potential took the relaxation's first steps, and DFT finished it. No distortion of lower symmetry was looked for, except any that an order of spins or orbitals brings, so the crystal may be unstable against one.", "The values with spin–orbit coupling rest on a further run, with no atom moved. All the others leave it out.", "The hull is built from a list of measured and predicted phases of these elements, in the same method. Most of those were relaxed by a learned potential and then loosely by DFT, which in a few left the potential's cell as it was.", "In our tests the cohesive energies of 22 transition metals missed by 0.4 eV per atom on average, and a compound carries its elements' errors in proportion.", "The states at the Fermi level are averaged over about 0.1 eV.", "A label such as Pd1 counts that element's sites, in the structure's order.", "The formation energy is relative to fcc Pd (ferromagnetic in r²SCAN, unlike the real metal; the moments lower that metal by about 10 meV per Pd atom), hcp Zn and rhombohedral Sb."], "structure": {"cell": {"a": 14.135, "b": 4.288, "c": 6.464, "beta": 113.93}, "sites": [["Pd", "4i", 0.0892, 0, 0.4363], ["Pd", "4i", 0.169, 0, 0.9355], ["Pd", "4i", 0.3185, 0, 0.7419], ["Pd", "4i", 0.4731, 0, 0.1974], ["Zn", "2a", 0, 0, 0], ["Sb", "4i", 0.3228, 0, 0.3326]], "relaxed_in": "r²SCAN", "before_relaxation": {"source": "a calculated one from the Alexandria database", "space_group": "C2/m", "cell": {"a": 14.26, "b": 4.313, "c": 6.509, "beta": 113.6}, "sites": [["Pd", "4i", 0.0906, 0, 0.4389], ["Pd", "4i", 0.1694, 0, 0.934], ["Pd", "4i", 0.3211, 0, 0.7476], ["Pd", "4i", 0.4725, 0, 0.2045], ["Zn", "2a", 0, 0, 0], ["Sb", "4i", 0.3196, 0, 0.333]]}}, "values": {"formation_energy_eV_per_atom": -0.389, "energy_above_hull_meV_per_atom": 52, "cohesive_energy_eV_per_atom": 3.97, "band_gap_eV": 0.0, "states_at_fermi_level_per_eV_per_atom": 0.41, "unenhanced_sommerfeld_coefficient_mJ_per_K2_per_mol_of_atoms": 0.97, "density_g_per_cm3": 10.76, "volume_Å3_per_atom": 16.28, "magnetic_order": "none", "formation_energy_with_spin_orbit_eV_per_atom": -0.382, "band_gap_with_spin_orbit_eV": 0.0, "states_at_fermi_level_with_spin_orbit_per_eV_per_atom": 0.42, "dimensions_of_bonding": 3, "is_polar": false, "nearest_neighbours_Å": {"Pd–Zn": 2.58, "Pd–Sb": 2.61}, "neighbours": {"Pd1": "1 Zn at 2.58 Å, 2 Sb at 2.62 Å and 7 Pd at 2.76 to 3.04 Å", "Pd2": "1 Zn at 2.59 Å, 3 Sb (1 at 2.61 and 2 at 2.79 Å) and 8 Pd at 2.82 to 3.00 Å [distorted cuboctahedron]", "Pd3": "3 Sb (1 at 2.67 and 2 at 2.83 Å) and 8 Pd at 2.81 to 3.04 Å", "Pd4": "2 Zn at 2.60 Å, 2 Sb at 2.61 and 3.23 Å and 7 Pd at 2.76 to 2.94 Å", "Zn": "8 Pd (2 at 2.58, 2 at 2.59 and 4 at 2.60 Å)", "Sb": "10 Pd (9 at 2.61 to 2.83 and 1 at 3.23 Å)"}, "lowest_mixture_of_other_formulas": [{"formula": "Pd20Sb7", "space_group": "R-3", "share_of_atoms": 0.654, "formation_energy_eV_per_atom": -0.439, "structure_is_from": "the Materials Project"}, {"formula": "Pd2Zn", "space_group": "Pnma", "share_of_atoms": 0.273, "formation_energy_eV_per_atom": -0.48, "structure_is_from": "the Materials Project"}, {"formula": "Pd5Sb", "space_group": "C2/m", "share_of_atoms": 0.073, "formation_energy_eV_per_atom": -0.315, "structure_is_by_analogy": true}], "energy_above_that_mixture_meV_per_atom": 52}, "notes_on_the_results": {"notes": ["Another structure of this formula, one from Alexandria in space group Immm, lies 33 meV per atom below the crystal. That structure has a formation energy of −0.421 eV per atom and 16.3 Å³ per atom, and is listed with 11 atoms in its primitive cell. On its own mesh of k-points, that structure's gap is zero in r²SCAN.", "No lower state came from starting with parallel spins."]}, "run_times": {"relaxation_and_ground_state": ["The learned potential PET-MAD, first guess at the structure, which DFT may not use (11 atoms): 11 s on 4 vCPUs (AMD EPYC).", "r²SCAN single point, 2 runs (11 atoms): 20 s (60 k-points, spin-polarised) and 21 s (192 k-points, light settings) on 4 vCPUs (Intel Xeon).", "r²SCAN single point, 3 runs (11 atoms): from 10 s (192 k-points, spin-polarised, light settings) to 24 s (512 k-points) on 16 vCPUs (Intel Xeon), summing to 48 s.", "r²SCAN relaxation (11 atoms, 243 k-points, 5 steps): 18 s on 16 vCPUs (Intel Xeon).", "r²SCAN single point with band energies (11 atoms, 243 k-points, bands at 338 k-points): 22 s on 16 vCPUs (Intel Xeon).", "r²SCAN single point with density of states (11 atoms, 135 k-points, 1,080-point k-mesh for the density of states): 7 s on 16 vCPUs (AMD EPYC).", "r²SCAN+SOC single point with density of states (11 atoms, 135 k-points, 1,080-point k-mesh for the density of states): 85 s on 16 vCPUs (Intel Xeon).", "Together these used 51 vCPU-minutes."]}}